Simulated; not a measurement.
{"formula": "KLiNpTe3", "space_group": "P2_1/m", "property": "orbital make-up of the electronic states", "method": {"name": "r²SCAN+rVV10, with Löwdin's projections of the states", "program": "our DFT code", "known_error": "In our tests on 61 crystals, our DFT code and VASP agreed within 0.05 eV on a centre and 1 point on a share nine times in ten, but another choice of orbitals often changes a share by 10 to 60% of itself, and typically moves a centre by 0.1 eV, or by 0.3 for an early metal's d and 0.7 for a metal's p."}, "notes": ["Our DFT code projects the states on free atoms' orbitals, made orthogonal by Löwdin's method, and our own script averages over energy, so counts and shares are approximate.", "A shell's centre is the mean energy of the middle 80% of its filled states, over all its element's atoms, and its marks are the means around their 10% and 90% points. Its count includes its share of the bonds, so a formally empty shell has one too.", "Energies are from the valence-band top, and states are counted down to −12 eV, or −17 for K 3p, Np 6d, Te 5s and Te 5p. A shell may have gaps between its marks, so its centre is a mean and needn't be a level. Weight in a distant band can pull a mark far out, and the centre too.", "In reality the 5f states of Np are much changed by spin–orbit coupling and by correlation, which are left out, so their figures are only a rough guide.", "The shares of the highest filled and the lowest empty state are means over any states that are degenerate with them. Those within 0.3 eV can differ, since a flatter band nearby can outweigh that state.", "The rest of the states lies in shells that aren't named, such as most elements' outer s, or in no orbital, as between the atoms. Most metals' empty p shells aren't projected on, so their neighbours' counts and shares take in part of that weight.", "The d shell of Np is wide enough to take in part of the neighbours' states, so its weight in the filled states can be too high.", "These states are calculated without spin–orbit coupling, which would split Te 5p.", "The remaining notes are on the crystal's structure and ground state.", "A partly filled 5f shell has several states in r²SCAN, and a calculation can end in one that is up to 0.1 eV per atom above the lowest, with another gap and another ranking of the magnetic orders.", "The ground state's moments on neptunium are the spins alone, without the orbital moments that spin–orbit coupling brings. The real moments on neptunium, and their order, may be quite different, or they may vanish.", "With moments on an open 5f shell, the gap in r²SCAN+rVV10 was typically one to two thirds of HSE06's in our tests, both without spin–orbit coupling, which may narrow them.", "r²SCAN+rVV10 can choose the wrong magnetic order, or give one to a crystal that really has none."], "caution": "The crystal's structure or ground state is in some doubt; see the notes after the results.", "structure": {"cell": {"a": 9.401, "b": 4.513, "c": 10.013, "beta": 105.47}, "sites": [["K", "2e", 0.2023, 0.25, 0.2528], ["Li", "2e", 0.0808, 0.25, 0.5912], ["Np", "2e", 0.6801, 0.25, 0.156], ["Te", "2e", 0.1109, 0.25, 0.8729], ["Te", "2e", 0.5443, 0.25, 0.8376], ["Te", "2e", 0.7773, 0.25, 0.4642]], "relaxed_in": "r²SCAN+rVV10", "starting_structure": "a calculated one from the Alexandria database"}, "values": {"filled_shells": {"K 3p": {"electrons_per_atom": 6.0, "centre_eV": -13.48, "lower_mark_eV": -13.5, "upper_mark_eV": -13.4}, "Np 6d": {"electrons_per_atom": 2.4, "centre_eV": null, "lower_mark_eV": null, "upper_mark_eV": -0.8}, "Np 5f": {"electrons_per_atom": 4.0, "centre_eV": -0.83, "lower_mark_eV": -1.5, "upper_mark_eV": -0.3}, "Te 5s": {"electrons_per_atom": 1.7, "centre_eV": -9.75, "lower_mark_eV": -10.2, "upper_mark_eV": -8.9}, "Te 5p": {"electrons_per_atom": 4.6, "centre_eV": -1.3, "lower_mark_eV": -2.5, "upper_mark_eV": -0.3}}, "shares_within_0.3_eV_of_the_valence_band_top_percent": {"Te 5p": 73, "Np 5f": 22, "Np 6d": 2, "the rest": 2}, "shares_within_0.3_eV_of_the_conduction_band_bottom_percent": {"Np 5f": 82, "Te 5p": 13, "Np 6d": 3, "the rest": 2}, "shares_of_the_highest_filled_state_percent": {"Te 5p": 78, "Np 5f": 15, "Np 6d": 5, "the rest": 2}, "shares_of_the_lowest_empty_state_percent": {"Np 5f": 83, "Te 5p": 11, "Np 6d": 3, "the rest": 2}}, "ground_state": {"method": "r²SCAN+rVV10", "program": "our DFT code", "energy_above_hull_meV_per_atom": 45, "magnetic_order": "antiferromagnetic"}, "notes_on_the_results": {"notes": ["Part of Np 6d lies far down, among the s bands, which pull its lower mark down to −9.8 eV, and can pull its centre too, which comes out at −2.61 eV, so neither is given as a value.", "The highest energy at which K 3p holds most of the states is −13.43 eV, and the next band begins 2.75 eV above that.", "The remaining notes are on the crystal's structure and ground state.", "The ground state's band edges weren't searched for again with spin–orbit coupling, so its gap with that may be too wide."]}, "run_times": {"this_property": ["Our DFT code, r²SCAN+rVV10 single point with density of states, with its SCF unconverged (24 atoms, 48 k-points, 6×6×6 k-mesh for the density of states, spin-polarised): 14 min on 16 vCPUs (Intel Xeon).", "Our DFT code, r²SCAN+rVV10 single point with density of states (24 atoms, 48 k-points, 6×6×6 k-mesh for the density of states, spin-polarised): 15 min on 32 vCPUs (Intel Xeon).", "Together these used 12 vCPU-hours."]}}